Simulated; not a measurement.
{"formula": "Au2InSn3", "space_group": "Ibam", "property": "relaxed structure and formation energy", "method": {"name": "r²SCAN", "program": "our DFT code", "known_error": "On alloys and other crystals with few anions or none in our tests, it missed measured formation enthalpies by 0.05 eV per atom and volumes by 1.5% on average. Its competing phases and elements may have used any of our builds. Put on one zero, their energies agreed within 0.13 meV per atom in nine of ten, but about one magnetic run in fifty ended in another state."}, "notes": ["A learned potential took the relaxation's first steps, and DFT finished it. No distortion of lower symmetry was looked for, except any that an order of spins or orbitals brings, so the crystal may be unstable against one.", "The values with spin–orbit coupling rest on a further run, with no atom moved. All the others leave it out. In our tests on six compounds, our DFT code and VASP differed by 0.01 eV per atom on average in the coupling's effect on the formation energy.", "The hull is built from a list of measured and predicted phases of these elements, in the same method. Most of those were relaxed by a learned potential and then loosely by DFT, which in a few left the potential's cell as it was.", "In our tests the cohesive energies of 22 transition metals missed by 0.4 eV per atom on average, and a compound carries its elements' errors in proportion.", "The states at the Fermi level are averaged over about 0.1 eV.", "A label such as Sn1 counts that element's sites, in the structure's order.", "The formation energy is relative to fcc Au, tetragonal In and grey Sn.", "Our list of phases has no other structure of this formula, so none was compared.", "r²SCAN puts grey tin, the reference for Sn, about 0.1 eV per atom too far below white tin, the metal (against the real difference in Mehl et al., arXiv:2010.07168). So a metal's formation energy can be about 0.1 eV too high for each Sn atom, as our fit to measured intermetallics also finds, with a wide scatter. That changes its energy above the hull only where elemental Sn is a competing phase."], "structure": {"cell": {"a": 6.785, "b": 13.239, "c": 6.929}, "sites": [["Au", "8j", 0.2059, 0.3642, 0], ["In", "4c", 0, 0, 0], ["Sn", "4b", 0.5, 0, 0.25], ["Sn", "8g", 0, 0.2324, 0.25]], "relaxed_in": "r²SCAN", "before_relaxation": {"source": "a calculated one from the Alexandria database", "space_group": "Ibam", "cell": {"a": 6.816, "b": 13.113, "c": 7.176}, "sites": [["Au", "8j", 0.1972, 0.3621, 0], ["In", "4c", 0, 0, 0], ["Sn", "4b", 0.5, 0, 0.25], ["Sn", "8g", 0, 0.2275, 0.25]]}}, "values": {"formation_energy_eV_per_atom": -0.043, "energy_above_hull_meV_per_atom": 107, "cohesive_energy_eV_per_atom": 3.21, "band_gap_eV": 0.0, "states_at_fermi_level_per_eV_per_atom": 0.41, "unenhanced_sommerfeld_coefficient_mJ_per_K2_per_mol_of_atoms": 0.96, "density_g_per_cm3": 9.23, "volume_Å3_per_atom": 25.93, "magnetic_order": "none", "formation_energy_with_spin_orbit_eV_per_atom": -0.053, "band_gap_with_spin_orbit_eV": 0.0, "states_at_fermi_level_with_spin_orbit_per_eV_per_atom": 0.41, "dimensions_of_bonding": 3, "is_polar": false, "nearest_neighbours_Å": {"Au–In": 2.69, "Au–Sn": 2.83}, "neighbours": {"Au": "1 In at 2.69 Å and 6 Sn (2 at 2.83, 2 at 2.86 and 2 at 2.94 Å)", "In": "2 Au at 2.69 Å (180° apart), 2 In at 3.46 Å and 4 Sn at 3.53 Å", "Sn1": "4 Au at 2.86 Å and 4 Sn (2 at 3.46 and 2 at 3.54 Å)", "Sn2": "4 Au (2 at 2.83 and 2 at 2.94 Å), 5 Sn (2 at 3.42, 2 at 3.46 and 1 at 3.54 Å) and 2 In at 3.53 Å"}, "lowest_mixture_of_other_formulas": [{"formula": "Au2Sn3", "space_group": "Pnma", "share_of_atoms": 0.625, "formation_energy_eV_per_atom": -0.115, "structure_is_from": "our own calculations"}, {"formula": "AuIn2", "space_group": "Fm-3m", "share_of_atoms": 0.25, "formation_energy_eV_per_atom": -0.312, "structure_is_from": "the Materials Project"}, {"formula": "Sn", "share_of_atoms": 0.125}], "energy_above_that_mixture_meV_per_atom": 107}, "notes_on_the_results": {"notes": ["No lower state came from starting with parallel spins."]}, "run_times": {"relaxation_and_ground_state": ["The learned potential PET-MAD, first guess at the structure, which DFT may not use (12 atoms): 11 s on 4 vCPUs (AMD EPYC).", "Our DFT code, r²SCAN single point, 4 runs (12 atoms): from 13 s to 41 s (both of those: 5×5×5 k-mesh, spin-polarised, light settings) on 4 vCPUs, summing to 87 s.", "Our DFT code, r²SCAN single point (12 atoms, 300 k-points): 12 s on 16 vCPUs (Intel Xeon).", "Our DFT code, r²SCAN relaxation, 2 runs (12 atoms): 17 s (128 k-points, 5 steps) and 17 s (300 k-points, 7 steps) on 16 vCPUs (AMD EPYC).", "Our DFT code, r²SCAN single point with band energies (12 atoms, 147 k-points, bands at 141 k-points): 13 s on 16 vCPUs (AMD EPYC).", "Our DFT code, r²SCAN single point with density of states (12 atoms, 75 k-points, 600-point k-mesh for the density of states): 10 s on 16 vCPUs (AMD EPYC).", "Our DFT code, r²SCAN+SOC single point with density of states (12 atoms, 75 k-points, 600-point k-mesh for the density of states): 63 s on 16 vCPUs (Intel Xeon).", "Together these used 42 vCPU-minutes."]}}